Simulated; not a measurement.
{"series": "Guests put into the same voids of amorphous Zr₄₁Si₁₁N₄₈, in which only the guest changes", "guest": "Ru", "host": "amorphous Zr₄₁Si₁₁N₄₈", "what": "One extra Ru atom, put in turn into each cell's roomiest void and the roomiest that lies 4.5 Å or more from that, and the lowest way that was found out of the place in which it comes to rest. That can be the site of a host atom, which it has pushed away. These are single hops, often uphill or with neighbours moving too, and not a path across the film.", "method": "Plane-wave PAW DFT in our DFT code, in neutral cells at the host's own lattice, with a Gaussian smearing of 0.1 eV and no vibrational terms. r²SCAN relaxed the atoms to about 0.025 eV/Å, and ran climbing-image elastic bands to 0.06, at the one k-point (¼, ¼, ¼) and without the program's default test that a top has only one unstable direction. Its energies are single points with a search for lower electronic states, on a shifted 2×2×2 mesh, with a smooth cutoff centred on 510 eV, and are extrapolated to no smearing. PBEsol and RPBE have the same structures, scaled to the host's volume in that functional, with no relaxation or search of their own, so a very low barrier can come out negative. They start from r²SCAN's state, or for a foreign guest from V to Ni afresh, with a moment on it.", "search": "The learned potential PET-MAD-S 1.6 let the guest fall, up to six times, to any lower state that it found within 2 Å or behind a barrier under 0.3 eV. It then pulled it in up to 16 directions until it rested in a well 2 Å or more away, and relaxed up to six of those paths. r²SCAN ran up to four of the lowest. From r²SCAN's start, another learned potential then made bands to up to 32 points around the guest, and r²SCAN ran up to three of the lowest. Where r²SCAN met a lower start, both searches proposed again from there, for up to six rounds in all. r²SCAN's lowest band from the last start that moves the guest 1.8 Å or more is given, with any that ends in a well preferred.", "definitions": "The solution energy is the cell's with the guest, less the host's and that of an atom of the guest's element. Where the host relaxed to a lower state once the guest was taken out, that state is the reference (host_settled_by_eV). The barrier is the path's top over its start, and the top over the element is the sum of those two. Any settling of the glass along the path counts in its top and end. An element's reference is its crystal, relaxed in each functional: hexagonal close-packed Ru. A rate is (kT/h) exp(−barrier/kT), with that prefactor assumed, for a guest that is already at the start. It ignores the hop back, and so is no rate of diffusion. Neighbours lie within 0.45 Å of the sum of the two covalent radii. Charges and volumes are Bader's, and are null where the program warned of unstable basins at or beside the guest, and for Be, whose charges proved erratic. Moments are Hirshfeld's, and in a host that is otherwise no magnet a small one on the cell alone may be an artefact. atoms_near lists those within 3.6 Å of the guest, by their x, y and z from it in Å. band is at the one k-point, and gives each image's distance of the guest from its start in Å, and its energy in eV. Of the other bands, an unfinished one was usually stopped as too high, so its top is no saddle, and one to no well ends under 0.05 eV below its top. band's_warnings are the program's own codes. estimated_change_at_a_relaxed_volume_eV comes from the pressures and the bulk modulus, and isn't included in any value.", "lab_check": "This missed its check. It rests on three loose measurements of Cu's activation energy, with a mark of 25% on average. The last probably includes the energy of solution, and our mean top over the element is 58% under it. We found no value that we could use for amorphous Ta–N, Ta–Si–N, Ti–Si–N, W–N or a carbide. In 32 scored cases in metallic glasses the same barrier was on average 53% off, and too low in all. So these single hops' barriers and rates shouldn't be taken for those of long-range diffusion. No solution energy was checked.", "known_errors": "Sites differ, so in nitrides and carbides a case's mean solution energy has a standard error of about 0.24 eV (34% of its typical size), and its mean barrier one of 0.23 eV (18%). In other hosts those are 0.16 eV (26%) and 0.18 eV (16%). A missed path leaves a barrier too high, and a missed site leaves a solution energy too high and usually its barrier too low. A settling of the glass that no run exposed counts as binding, and leaves a solution energy too low. The later rounds of the search lowered the first round's top by over 0.1 eV in 161 of 791 voids. In 5% of hops the motion across the top is chiefly the host's, so the barrier of the guest's own step may differ. In 15 cases, a search twice as hard from another seed moved 90 solution energies by a mean of 0.24 eV (31% of their mean size): 22 down and 14 up by over 0.1 eV, and at worst by 2.0. It moved 88 barriers by a mean of 0.29 eV (22% of their mean size): 22 down and 24 up by over 0.1 eV, and at worst by 2.5. It moved those 15 cases' mean barriers by a mean of 0.16 eV (12% of their mean size). Going from the one k-point to the mesh moved 1309 barriers of voids and vacancies by a mean of 0.05 eV (5% of their mean size), and a 3×3×3 mesh then moved 16 voids' barriers by a mean of 0.02 eV (1% of their mean size). VASP's r²SCAN, on the same structures, differed from 23 barriers by a mean of 0.005 eV (0.5% of their mean size). The test of a top's order left 13 voids' barriers unchanged, 12 of them in metallic glasses. Three more, in trial cells of nitrides, gave no comparison, as the repeat found a lower start. No larger cell was tried.", "the_host": {"cells": "3 periodic cells with no surface, chosen from four or five for a low energy and no strong Bragg peak, though so small a cell can be partly ordered or demixed. Learned potentials quenched them from the melt (NEP89, under 1 GPa, at about 100 and 500 K/ps; PET-MAD-S 1.6 at about 200 K/ps), with springs to keep hot anions from pairing. The learned PET-MAD-S 1.6 annealed each briefly and kept whichever of 430 or more local disturbances, swaps of unlike atoms among them, lowered it, and r²SCAN relaxed it to about zero stress. Such a glass can still settle further, and a deposited film can be more porous, less pure or crystalline.", "atoms_in_a_cell": {"N": 54, "Si": 12, "Zr": 46}, "in_r²SCAN_without_spin": {"density_g_cm3": 5.44, "one_cell's_rough_bulk_modulus_GPa": 140, "states_at_the_Fermi_level_per_eV_and_atom": 0.15}}, "over_the_voids": {"solution_energy_eV": {"count": 6, "mean": {"r²SCAN": 0.42, "PBEsol": 0.35, "RPBE": 0.59}, "r²SCAN's_range": [-0.32, 1.19], "r²SCAN's_standard_error": 0.25, "methods'_agreement_beyond_0.05_eV": {"on_each_member's_sign": {"agree": 4, "disagree": 2}, "on_each_pair's_order": {"agree": 14, "disagree": 1}}}, "barrier_eV": {"count": 6, "mean": {"r²SCAN": 1.16, "PBEsol": 1.27, "RPBE": 1.1}, "r²SCAN's_range": [0.54, 1.9], "r²SCAN's_standard_error": 0.19, "methods'_agreement_beyond_0.05_eV": {"on_each_member's_sign": {"agree": 6, "disagree": 0}, "on_each_pair's_order": {"agree": 14, "disagree": 1}}}, "top_over_the_element_eV": {"count": 6, "mean": {"PBEsol": 1.62, "RPBE": 1.69}, "r²SCAN's_range": [0.95, 2.54], "r²SCAN's_standard_error": 0.22, "methods'_agreement_beyond_0.05_eV": {"on_each_member's_sign": {"agree": 6, "disagree": 0}, "on_each_pair's_order": {"agree": 10, "disagree": 3, "too_close_to_tell": 2}}}}, "voids": [{"cell": 1, "solution_energy_eV": {"r²SCAN": 1.19, "PBEsol": 1.07, "RPBE": 1.35}, "barrier_eV": {"r²SCAN": 1.35, "PBEsol": 1.55, "RPBE": 1.41}, "top_over_the_element_eV": {"r²SCAN": 2.54, "PBEsol": 2.61, "RPBE": 2.76}, "end_over_start_eV": {"r²SCAN": 0.45, "PBEsol": 0.67, "RPBE": 0.44}, "log10_of_the_hop's_rate_per_s": {"100 °C": {"r²SCAN": -5.3, "PBEsol": -8.0, "RPBE": -6.2, "spread": 2.7}, "400 °C": {"r²SCAN": 3.1, "PBEsol": 1.6, "RPBE": 2.6, "spread": 1.5}}, "in_r²SCAN": {"start's_distance_from_the_void_Å": 0.5, "at_the_start": {"neighbours": {"N": {"count": 3, "shortest_Å": 2.11, "mean_Å": 2.14}, "Zr": {"count": 7, "shortest_Å": 2.68, "mean_Å": 2.89}}, "charge_e": -0.36, "volume_Å³": 20.6, "moment_μB": 0.0, "atoms_near": "N 1.25 -1.45 -0.88; N -1.55 1.30 0.72; N 0.36 -1.22 1.76; Zr -0.35 -2.64 0.23; Zr -1.33 -0.05 2.42; Zr 2.40 0.27 -1.48; Zr -1.94 1.54 -1.38; Zr -0.26 -1.20 -2.64; N -2.31 -1.67 0.74; Zr 2.40 -1.02 1.43; Zr -0.22 3.01 1.08; N -2.20 -0.25 -2.50; N -1.37 -2.80 -1.67; N -0.70 3.37 -1.05"}, "host_atoms_displaced_over_1_Å_at_the_start": {}, "rise_in_the_cell's_pressure_on_insertion_GPa": 0.34, "estimated_change_at_a_relaxed_volume_eV": {"solution_energy": 0.0, "barrier": 0.0}, "at_the_top": {"neighbours": {"N": {"count": 2, "shortest_Å": 2.14, "mean_Å": 2.38}, "Si": {"count": 1, "shortest_Å": 2.3, "mean_Å": 2.3}, "Zr": {"count": 5, "shortest_Å": 2.58, "mean_Å": 2.88}}, "charge_e": -0.82, "volume_Å³": 22.8, "moment_μB": 0.0, "atoms_near": "N -0.33 -1.99 0.72; Si -0.09 0.86 2.14; Zr -2.18 -0.81 1.11; Zr -1.01 2.37 -0.14; Zr 1.79 -1.82 0.49; N -2.46 0.80 -0.42; N 0.50 -2.02 -2.01; Zr 1.77 -0.44 -2.57; N 3.16 0.09 -1.05; Zr -1.01 -3.24 -0.87; N 1.20 3.35 -0.37"}, "moving_most_across_the_top": "the guest", "at_the_end": {"neighbours": {"N": {"count": 2, "shortest_Å": 2.23, "mean_Å": 2.24}, "Si": {"count": 2, "shortest_Å": 2.31, "mean_Å": 2.53}, "Zr": {"count": 6, "shortest_Å": 2.45, "mean_Å": 2.96}}, "charge_e": -0.76, "volume_Å³": 21.1, "moment_μB": 0.0}, "jump_Å": 2.74, "neighbours_left_behind": 6, "other_atoms_that_moved_over_1_Å": [], "band": [[0.0, 0.0], [0.1, 0.35], [0.6, 1.26], [1.1, 1.27], [1.5, 1.4], [1.9, 1.01], [2.2, 0.7], [2.3, 0.75], [2.6, 0.69], [2.7, 0.75], [2.7, 0.47]], "other_bands'_tops_eV": ["1.40", "1.48", "1.55", "1.70 (unfinished)"], "moved_with_spin": false, "rise_in_the_cell's_pressure_from_start_to_top_GPa": -0.03}}, {"cell": 1, "solution_energy_eV": {"r²SCAN": -0.05, "PBEsol": 0.29, "RPBE": 0.27}, "barrier_eV": {"r²SCAN": 1.28, "PBEsol": 1.31, "RPBE": 1.24}, "top_over_the_element_eV": {"r²SCAN": 1.23, "PBEsol": 1.6, "RPBE": 1.52}, "end_over_start_eV": {"r²SCAN": 0.95, "PBEsol": 0.99, "RPBE": 0.9}, "log10_of_the_hop's_rate_per_s": {"100 °C": {"r²SCAN": -4.4, "PBEsol": -4.8, "RPBE": -3.9, "spread": 0.9}, "400 °C": {"r²SCAN": 3.6, "PBEsol": 3.3, "RPBE": 3.8, "spread": 0.5}}, "in_r²SCAN": {"start's_distance_from_the_void_Å": 1.8, "at_the_start": {"neighbours": {"Si": {"count": 2, "shortest_Å": 2.36, "mean_Å": 2.39}, "Zr": {"count": 6, "shortest_Å": 2.46, "mean_Å": 2.88}}, "charge_e": -1.78, "volume_Å³": 25.0, "moment_μB": 0.0, "atoms_near": "Si 0.33 -0.74 -2.22; Si -0.04 -1.16 2.12; Zr -2.06 1.13 0.71; Zr -0.39 -2.70 -0.31; Zr -0.68 1.85 -1.94; N 1.44 -1.90 -1.48; Zr 1.00 1.81 1.92; Zr 2.74 -0.68 0.03; N 2.81 0.72 1.59; N -2.78 1.13 -1.56; N -1.17 2.13 2.43; N 0.36 0.56 -3.40; N -0.91 -1.77 -2.96"}, "host_atoms_displaced_over_1_Å_at_the_start": {"N": 2}, "rise_in_the_cell's_pressure_on_insertion_GPa": 0.35, "estimated_change_at_a_relaxed_volume_eV": {"solution_energy": 0.0, "barrier": 0.0}, "at_the_top": {"neighbours": {"Si": {"count": 1, "shortest_Å": 2.38, "mean_Å": 2.38}, "Zr": {"count": 7, "shortest_Å": 2.5, "mean_Å": 2.95}}, "charge_e": -1.18, "volume_Å³": 22.9, "moment_μB": 0.0, "atoms_near": "Si -0.32 -1.91 -1.40; Zr -2.03 0.68 -1.30; Zr 1.47 -1.99 0.98; N 2.27 1.23 -0.81; N 0.82 2.11 1.61; Zr 0.86 0.87 -2.51; N 1.49 -0.46 2.40; Zr -0.22 0.69 2.85; Zr 2.68 0.92 1.26; Zr 1.02 3.11 -0.37; N 0.29 -3.27 -0.41; N -1.23 0.16 -3.15; Zr -3.05 -0.27 1.45; N -2.55 2.25 0.23; N -0.45 2.68 -2.08"}, "moving_most_across_the_top": "the guest", "at_the_end": {"neighbours": {"N": {"count": 1, "shortest_Å": 2.18, "mean_Å": 2.18}, "Si": {"count": 2, "shortest_Å": 2.32, "mean_Å": 2.44}, "Zr": {"count": 6, "shortest_Å": 2.45, "mean_Å": 2.91}}, "charge_e": -1.2, "volume_Å³": 22.9, "moment_μB": 0.0}, "jump_Å": 2.7, "neighbours_left_behind": 5, "other_atoms_that_moved_over_1_Å": ["N 1.2"], "band": [[0.0, 0.0], [0.5, -0.01], [0.2, 0.04], [0.1, 0.07], [0.3, 0.17], [0.7, 0.42], [1.2, 0.91], [1.9, 1.26], [2.1, 1.21], [2.6, 0.98], [2.7, 0.9]], "other_bands'_tops_eV": ["1.26", "1.83 (unfinished)", "2.30 (unfinished)"], "moved_with_spin": false, "rise_in_the_cell's_pressure_from_start_to_top_GPa": 0.07}}, {"cell": 2, "solution_energy_eV": {"r²SCAN": -0.32, "PBEsol": -0.3, "RPBE": -0.13}, "barrier_eV": {"r²SCAN": 1.9, "PBEsol": 1.79, "RPBE": 1.67}, "top_over_the_element_eV": {"r²SCAN": 1.59, "PBEsol": 1.49, "RPBE": 1.53}, "end_over_start_eV": {"r²SCAN": 1.41, "PBEsol": 1.26, "RPBE": 1.28}, "log10_of_the_hop's_rate_per_s": {"100 °C": {"r²SCAN": -12.8, "PBEsol": -11.3, "RPBE": -9.6, "spread": 3.2}, "400 °C": {"r²SCAN": -1.1, "PBEsol": -0.3, "RPBE": 0.7, "spread": 1.8}}, "in_r²SCAN": {"start's_distance_from_the_void_Å": 1.2, "at_the_start": {"neighbours": {"N": {"count": 1, "shortest_Å": 2.14, "mean_Å": 2.14}, "Si": {"count": 2, "shortest_Å": 2.3, "mean_Å": 2.32}, "Zr": {"count": 6, "shortest_Å": 2.73, "mean_Å": 3.02}}, "charge_e": -1.02, "volume_Å³": 22.2, "moment_μB": 0.0, "cell's_moment_μB": 0.6, "atoms_near": "N -2.04 -0.23 -0.60; Si 0.69 2.18 0.22; Si 1.74 -1.54 0.24; Zr -0.99 0.95 -2.36; Zr 2.10 0.19 -1.84; Zr -2.35 1.56 0.55; Zr -2.34 -2.09 0.59; N 0.11 -0.76 -3.13; Zr 0.31 -2.61 -1.89; N -1.48 -1.42 2.55; Zr 2.82 0.81 1.52; N -0.98 -3.32 -0.50"}, "host_atoms_displaced_over_1_Å_at_the_start": {}, "rise_in_the_cell's_pressure_on_insertion_GPa": 0.27, "estimated_change_at_a_relaxed_volume_eV": {"solution_energy": 0.0, "barrier": -0.05}, "at_the_top": {"neighbours": {"N": {"count": 2, "shortest_Å": 2.11, "mean_Å": 2.16}, "Si": {"count": 2, "shortest_Å": 2.27, "mean_Å": 2.28}, "Zr": {"count": 5, "shortest_Å": 2.66, "mean_Å": 3.0}}, "charge_e": -0.83, "volume_Å³": 21.4, "moment_μB": 0.0, "cell's_moment_μB": 0.5, "atoms_near": "N -1.51 0.29 1.44; N -0.91 -1.34 -1.50; Si 2.13 0.48 -0.62; Si 1.57 -0.55 1.57; Zr -2.57 -0.45 -0.48; Zr 0.32 -2.70 -0.28; N 0.78 -2.01 1.96; Zr 0.43 -0.91 -2.94; Zr -0.24 1.30 2.88; N -2.14 1.52 -1.85; Zr -1.37 -1.78 2.44; N 2.04 0.37 2.90"}, "moving_most_across_the_top": "the guest", "at_the_end": {"neighbours": {"N": {"count": 3, "shortest_Å": 2.11, "mean_Å": 2.21}, "Si": {"count": 2, "shortest_Å": 2.23, "mean_Å": 2.31}, "Zr": {"count": 6, "shortest_Å": 2.58, "mean_Å": 3.02}}, "charge_e": -0.75, "volume_Å³": 20.2, "moment_μB": 0.0, "cell's_moment_μB": 0.2}, "jump_Å": 2.59, "neighbours_left_behind": 6, "other_atoms_that_moved_over_1_Å": ["N 1.1"], "band": [[0.0, 0.0], [0.1, 0.43], [1.1, 0.48], [1.5, 1.12], [2.0, 1.94], [2.2, 1.85], [2.6, 1.36]], "other_bands'_tops_eV": ["2.14", "2.54 (unfinished)", "2.70 (unfinished)", "2.70 (unfinished)", "3.27 (unfinished)"], "moved_with_spin": false, "rise_in_the_cell's_pressure_from_start_to_top_GPa": 1.0}}, {"cell": 2, "solution_energy_eV": {"PBEsol": 0.34, "RPBE": 0.67}, "barrier_eV": {"PBEsol": 1.39, "RPBE": 1.1}, "top_over_the_element_eV": {"PBEsol": 1.73, "RPBE": 1.77}, "end_over_start_eV": {"r²SCAN": -0.07, "PBEsol": 0.0, "RPBE": -0.01}, "log10_of_the_hop's_rate_per_s": {"100 °C": {"r²SCAN": -0.3, "PBEsol": -5.9, "RPBE": -1.9, "spread": 5.6}, "400 °C": {"r²SCAN": 5.9, "PBEsol": 2.7, "RPBE": 4.9, "spread": 3.2}}, "in_r²SCAN": {"start's_distance_from_the_void_Å": 1.9, "at_the_start": {"neighbours": {"N": {"count": 3, "shortest_Å": 2.13, "mean_Å": 2.21}, "Si": {"count": 2, "shortest_Å": 2.38, "mean_Å": 2.38}, "Zr": {"count": 6, "shortest_Å": 2.79, "mean_Å": 3.04}}, "charge_e": -0.46, "volume_Å³": 19.2, "moment_μB": 0.0, "atoms_near": "N -1.68 1.17 0.60; N -0.46 -0.23 -2.14; N -0.78 -2.13 0.44; Si 0.93 -0.52 2.12; Si 1.05 0.88 -1.94; Zr 0.27 -2.33 -1.51; Zr 0.21 2.07 1.89; Zr -2.09 -0.89 1.76; Zr -2.53 -0.21 -1.48; Zr -1.33 2.79 -0.92; N 0.98 2.65 -1.94; N 2.21 -2.71 -0.57"}, "host_atoms_displaced_over_1_Å_at_the_start": {}, "rise_in_the_cell's_pressure_on_insertion_GPa": 0.58, "estimated_change_at_a_relaxed_volume_eV": {"solution_energy": -0.01, "barrier": 0.01}, "at_the_top": {"neighbours": {"N": {"count": 2, "shortest_Å": 2.56, "mean_Å": 2.57}, "Si": {"count": 2, "shortest_Å": 2.29, "mean_Å": 2.37}, "Zr": {"count": 5, "shortest_Å": 2.6, "mean_Å": 3.03}}, "charge_e": -0.94, "volume_Å³": 20.8, "moment_μB": 0.0, "atoms_near": "Si 0.11 -1.10 2.01; Si 0.10 0.37 -2.42; N -1.33 -0.73 -2.06; N -0.13 1.98 -1.66; Zr -0.71 1.55 1.96; Zr 2.53 0.72 -0.03; N -2.53 0.56 0.61; Si 0.53 2.99 -0.37; Zr -0.73 -2.78 -1.35; Zr 2.44 -2.10 0.90; N -0.82 3.18 0.68; N -1.79 -2.83 0.54; Zr -2.38 2.30 -0.85; N 2.08 2.79 0.45; N 1.20 -3.30 -0.46; N 3.09 -0.12 1.74"}, "moving_most_across_the_top": "the guest", "at_the_end": {"neighbours": {"N": {"count": 3, "shortest_Å": 2.21, "mean_Å": 2.28}, "Si": {"count": 3, "shortest_Å": 2.32, "mean_Å": 2.48}, "Zr": {"count": 5, "shortest_Å": 2.53, "mean_Å": 2.9}}, "charge_e": -0.61, "volume_Å³": 17.5, "moment_μB": 0.0}, "jump_Å": 2.53, "neighbours_left_behind": 8, "other_atoms_that_moved_over_1_Å": [], "band": [[0.0, 0.0], [0.1, 0.46], [0.4, 0.45], [1.1, 0.97], [1.7, 0.55], [1.7, 0.67], [1.9, 0.72], [2.1, 0.16], [2.4, -0.25], [2.5, 0.0]], "band's_warnings": ["neb_end_point"], "other_bands'_tops_eV": ["0.97", "0.97", "0.99 (to no well)", "1.12 (unfinished)"], "moved_with_spin": false, "rise_in_the_cell's_pressure_from_start_to_top_GPa": -0.45}}, {"cell": 3, "solution_energy_eV": {"r²SCAN": 0.05, "PBEsol": -0.14, "RPBE": 0.2}, "barrier_eV": {"r²SCAN": 0.89, "RPBE": 0.74}, "top_over_the_element_eV": {"r²SCAN": 0.95, "PBEsol": 0.88, "RPBE": 0.94}, "end_over_start_eV": {"r²SCAN": 0.8, "PBEsol": 1.14, "RPBE": 0.71}, "log10_of_the_hop's_rate_per_s": {"100 °C": {"r²SCAN": 0.8, "PBEsol": -1.0, "RPBE": 2.9, "spread": 3.9}, "400 °C": {"r²SCAN": 6.5, "PBEsol": 5.4, "RPBE": 7.6, "spread": 2.2}}, "host_settled_by_eV": {"r²SCAN": 0.12}, "in_r²SCAN": {"start's_distance_from_the_void_Å": 1.7, "at_the_start": {"neighbours": {"N": {"count": 3, "shortest_Å": 2.04, "mean_Å": 2.2}, "Si": {"count": 2, "shortest_Å": 2.31, "mean_Å": 2.38}, "Zr": {"count": 6, "shortest_Å": 2.75, "mean_Å": 3.12}}, "charge_e": -0.4, "volume_Å³": 19.5, "moment_μB": 0.0, "atoms_near": "N -0.26 -0.28 2.00; N 1.04 -0.59 -1.73; Si 2.25 0.05 -0.50; Si -0.03 2.45 -0.22; N -1.98 -0.98 -1.12; Zr -2.32 1.11 -0.98; Zr 1.65 0.86 2.36; Si -1.29 -1.63 2.25; Zr -1.50 1.59 2.19; Zr 1.19 1.45 -2.54; Zr -0.75 -1.37 -2.84; Zr 1.83 -2.64 -1.24"}, "host_atoms_displaced_over_1_Å_at_the_start": {"N": 1}, "rise_in_the_cell's_pressure_on_insertion_GPa": 0.47, "estimated_change_at_a_relaxed_volume_eV": {"solution_energy": -0.02, "barrier": -0.05}, "at_the_top": {"neighbours": {"N": {"count": 2, "shortest_Å": 2.26, "mean_Å": 2.42}, "Si": {"count": 2, "shortest_Å": 2.17, "mean_Å": 2.28}, "Zr": {"count": 6, "shortest_Å": 2.68, "mean_Å": 2.98}}, "charge_e": null, "moment_μB": 0.0, "cell's_moment_μB": 0.3}, "moving_most_across_the_top": "the guest", "at_the_end": {"neighbours": {"N": {"count": 1, "shortest_Å": 2.16, "mean_Å": 2.16}, "Si": {"count": 2, "shortest_Å": 2.25, "mean_Å": 2.26}, "Zr": {"count": 5, "shortest_Å": 2.48, "mean_Å": 2.91}}, "charge_e": -1.24, "volume_Å³": 21.9, "moment_μB": 0.0}, "jump_Å": 2.28, "neighbours_left_behind": 6, "other_atoms_that_moved_over_1_Å": [], "band": [[0.0, 0.0], [0.5, 0.33], [0.9, 0.27], [1.1, 0.3], [1.6, 0.92], [1.7, 0.87], [1.7, 0.76], [1.8, 0.76], [2.0, 0.79], [2.2, 0.87], [2.3, 0.87]], "band's_warnings": ["neb_end_point"], "other_bands'_tops_eV": ["0.92", "0.99", "1.02", "1.14 (unfinished)"], "moved_with_spin": false, "rise_in_the_cell's_pressure_from_start_to_top_GPa": 0.6}}, {"cell": 3, "solution_energy_eV": {"r²SCAN": 1.06, "PBEsol": 0.87, "RPBE": 1.16}, "barrier_eV": {"r²SCAN": 0.54, "PBEsol": 0.55, "RPBE": 0.47}, "top_over_the_element_eV": {"r²SCAN": 1.6, "PBEsol": 1.42, "RPBE": 1.62}, "end_over_start_eV": {"r²SCAN": -0.54, "PBEsol": -0.63, "RPBE": -0.65}, "log10_of_the_hop's_rate_per_s": {"100 °C": {"r²SCAN": 5.6, "PBEsol": 5.5, "RPBE": 6.5, "spread": 1.0}, "400 °C": {"r²SCAN": 9.1, "PBEsol": 9.1, "RPBE": 9.6, "spread": 0.5}}, "host_settled_by_eV": {"r²SCAN": 0.12}, "in_r²SCAN": {"start's_distance_from_the_void_Å": 1.2, "at_the_start": {"neighbours": {"N": {"count": 2, "shortest_Å": 2.03, "mean_Å": 2.19}, "Si": {"count": 1, "shortest_Å": 2.39, "mean_Å": 2.39}, "Zr": {"count": 7, "shortest_Å": 2.64, "mean_Å": 3.02}}, "charge_e": -0.59, "volume_Å³": 20.5, "moment_μB": 0.0}, "host_atoms_displaced_over_1_Å_at_the_start": {"N": 1}, "rise_in_the_cell's_pressure_on_insertion_GPa": 0.26, "estimated_change_at_a_relaxed_volume_eV": {"solution_energy": -0.01, "barrier": -0.01}, "at_the_top": {"neighbours": {"N": {"count": 1, "shortest_Å": 2.32, "mean_Å": 2.32}, "Si": {"count": 1, "shortest_Å": 2.26, "mean_Å": 2.26}, "Zr": {"count": 6, "shortest_Å": 2.65, "mean_Å": 3.0}}, "charge_e": -1.31, "volume_Å³": 25.7, "moment_μB": 0.1, "cell's_moment_μB": 0.5}, "moving_most_across_the_top": "the guest", "at_the_end": {"neighbours": {"N": {"count": 1, "shortest_Å": 2.03, "mean_Å": 2.03}, "Si": {"count": 3, "shortest_Å": 2.38, "mean_Å": 2.5}, "Zr": {"count": 6, "shortest_Å": 2.76, "mean_Å": 2.98}}, "charge_e": -1.16, "volume_Å³": 24.0, "moment_μB": 0.0}, "jump_Å": 2.95, "neighbours_left_behind": 6, "other_atoms_that_moved_over_1_Å": ["Si 3.2", "N 1.5"], "band": [[0.0, 0.0], [0.2, -0.01], [0.8, 0.18], [1.1, 0.53], [1.6, 0.21], [1.7, 0.4], [2.1, 0.39], [2.5, -0.07], [2.7, -0.15], [2.8, -0.45], [3.0, -0.57]], "band's_warnings": ["neb_end_point"], "other_bands'_tops_eV": ["0.59", "0.59", "1.44 (unfinished)"], "proposed_paths_that_gave_no_band": 1, "moved_with_spin": false, "rise_in_the_cell's_pressure_from_start_to_top_GPa": 0.15}}], "run_times": ["a search for paths on the learned potential PET-MAD-S 1.6 (113 atoms): 2,672 s on 16 vCPUs (AMD EPYC).", "r²SCAN relaxations and elastic bands in our DFT code, for a guest in a void, 14 runs (113 atoms): 33 to 123 s each on one H200.", "searches for saddles and their ends with a learned potential, and not DFT, 7 runs (113 atoms): 88 to 206 s each on one shared H100.", "searches for lower electronic states, and single points in r²SCAN, PBEsol and RPBE, in our DFT code, 11 runs (112 to 113 atoms): 25 to 137 s each on one H200.", "r²SCAN relaxations and elastic bands in our DFT code, for a guest in a void (113 atoms): 57 s on one H100.", "a search for paths on the learned potential PET-MAD-S 1.6, 2 runs (113 atoms): 2,074 to 2,340 s each on 4 vCPUs (AMD EPYC).", "r²SCAN relaxation of an element's crystal in our DFT code (2 atoms): 12 s on 8 vCPUs (AMD EPYC).", "PBEsol relaxation of an element's crystal in our DFT code (2 atoms): 9 s on 8 vCPUs (AMD EPYC).", "RPBE relaxation of an element's crystal in our DFT code (2 atoms): 8 s on 8 vCPUs (AMD EPYC)."]}